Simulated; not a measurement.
{"defect": "C in place of Si", "place": "1.7 Å into the amorphous SiO₂ from interface 1, the Si face, (0001), of 4H-SiC under SiO₂", "stack": "SiO₂ on the polar faces of 4H-SiC (model 3)", "series": ["C on the Si site of amorphous SiO₂ in a stack of SiO₂ on the polar faces of 4H-SiC (model 3), by its depth at interface 1, the Si face, (0001), of 4H-SiC under SiO₂"], "model": "The clean cell has 280 atoms and is 11.1 × 11.1 Å in the plane. It repeats 15 Å of 4H-SiC and 12 Å of amorphous SiO₂, with no vacuum. In the plane the 4H-SiC has r²SCAN's lattice constant (a = 3.078 Å). The film is one small, fully bonded network of about 2.2 g/cm³, which stands in for the glass. Interface 1 has 11 Si–O bonds to the film, with one C adatom on a hollow between three Si (the H3 site). Interface 2 has six C–Si and three C–O bonds to the film. The cell is one of 48 networks that were annealed by switching bonds under a model of springs, with eight H atoms on chosen sorts of site. The learned potential PET-MAD relaxed the lowest, and r²SCAN chose among eight for a low energy, a clean gap, a small field in the channel and a usual density. The cell was aged until 47 anneals and pushes with PET-MAD proposed nothing that r²SCAN put 0.01 eV lower. r²SCAN then relaxed its atoms and its period. A real interface has many local structures, and this is only one.", "method": "Plane-wave PAW DFT in our DFT code, with waves that fade out about a cutoff of 510 eV and end at 561, the one k-point (¼, ¼, ¼) and 0.01 eV of Gaussian smearing. The meta-GGA r²SCAN and the screened hybrid HSE06 each relaxed all the atoms, at a fixed lattice. The learned potential PET-MAD, which knows no charge, relaxed 48 starts near this site and proposed 16 forms. Rough neutral single points, and then the relaxed states' orbitals, suggested which charges could be stable with the Fermi level between about -1.6 and 4.7 eV on HSE06's scale below. No charge past ±4 was tried, nor past ±2 in a cell that differs from the clean one only by an O atom or an added H. r²SCAN relaxed the likeliest forms, and some that were built by rule, with the charge +4, +3, +2, +1, 0, −1, −2, −3 or −4. In each charge that it held, it also relaxed any new form among the lowest two that another learned potential found from those forms and 32 or more distortions. That search had two rounds, whose starts and forms are counted together, repeats included. The second had more and other distortions, and handed up to twice as many forms to r²SCAN. HSE06 relaxed the lowest of them and further starts, with the charge 0, −1 or −2. Each charge's lowest state was then solved again, in every functional, with a free spin and a search for lower electronic states. A charge counts only if it stays at the defect. Its periodic images are removed by this study's own solution of Komsa and Pasquarello's model, with a Gaussian charge and a fitted dipole between layers of calculated permittivity, lined up at the far atoms. As a check, HSE06 relaxed each state again in a cell of twice the area, without that search. A layer's band edges are calculated apart, in the same functional on a k-mesh, and lined up by the potential at its inner atoms. They are the bulk material's, and lack a thin layer's confinement, though a monolayer's are those of the lone sheet. A crystal's have r²SCAN's shift from spin–orbit coupling, which nothing else has, and a glass's lie in the tails of its bands. No energy has vibrations or temperature.", "known_errors": "Against 10 measured levels of dangling bonds at Si and SiC under SiO₂, HSE06 was 0.58 eV off on average (28% of the gap). That failed our check, as it did no better between like cases than predicting no change. On Si its +1/0 levels were on average 0.31 eV too low (28%), and its 0/−1 levels 0.13 eV too high (12%). On SiC those of a C adatom over a second-layer C, which may not be the measured centre, were 2.01 eV too high (62%). On the hollow site, which was tried afterwards, its +1/0 level was 0.43 eV too low (13%), and its 0/−1 level 0.92 eV too high (28%). Against 46 measured levels of main-group defects in bulk crystals, placed in the middle of such stacks' channels, HSE06 gave a value for 43, and was 0.13 eV off on average (7% of the gap). That missed our marks, but beat predicting no change between like cases. Against 24 measured levels of transition metals placed likewise, HSE06 was 0.18 eV off on average (13% of the gap). That passed our check. Against 9 measured levels in insulators, which are less surely assigned, HSE06 gave a value for 7, and was 0.54 eV off on average (8% of the insulator's calculated gap), mostly too low. That missed our marks, but beat predicting no change between like cases. Against 36 measured valence offsets at insulators, HSE06 was 0.73 eV off on average (36% of their size), mostly too low. That missed our marks, but beat predicting no change between like cases. HSE06's isotropic hyperfine couplings were a median of 22% from 9 measured ones. That missed our marks, but beat predicting no change between like cases. This stack's HSE06 barrier for holes from 4H-SiC into amorphous SiO₂, at its (0001) face, is 0.30 eV (11%) under the median of 4 laboratories' measurements, which span 1.1 eV. This stack's HSE06 barrier for electrons from the valence edge of 4H-SiC into amorphous SiO₂, at its (0001) face, is 1.05 eV (18%) under one laboratory's measurement. A 4×4 k-mesh moved r²SCAN's formation energies of seven defects by up to 0.03 eV (about 1%) in a stack on Si that is 12 Å wide, and a Si vacancy's by 0.18 eV (about 5%) in one of 11 Å. The search for forms had one round unless the method says two, and it can miss a lower one, above all in a glass. After one round, a harder search put some charge over 0.1 eV lower in r²SCAN in 18 of 70 random defects, by 0.55 eV on average (19% of those formation energies) and up to 1.3. After two, a third round did so in 8 of 50 others, by 0.47 eV on average (23% of those formation energies) and up to 1.0. A state with fewer than two unpaired electrons had our DFT code's light search for lower electronic states, and its standard one lowered none of 180 such states. In 139 defects, VASP's r²SCAN levels on the same structures differed by 0.02 eV on average (0.8% of the first layer's HSE06 gap).", "notes": ["In charge 0 the atoms ended in different forms in HSE06 and r²SCAN, so part of their difference is one of structure.", "The defect may have further levels in its own layer's wider gap, since a charge whose orbital lies in the bands of 4H-SiC can't be kept on it here.", "At a level outside the gap of 4H-SiC, one of the two charges would in time give its carrier to those bands. It stays at the defect here, since this thin cell's gap is wider or its own atoms hold it."], "conventions": "Edges, levels and orbitals count from each functional's own valence edge of 4H-SiC, where that layer comes nearest to the defect. A formation energy has the Fermi level there, and exchanges atoms with graphite and Si. A solid element has its r²SCAN structure, a dense k-mesh, and no spin unless it's Cr, Mn, Fe, Co or Ni. Atoms keep their numbers in the clean stack. The near atoms' places count from the defect's centre, with z across the layers. Each is at its periodic image nearest that, so a bond may cross the cell's edge. An IAO charge is an atom's charge in our DFT code's intrinsic atomic orbitals. A distortion includes any shift of whole layers against each other, which so small a cell can exaggerate.", "the_site_in_the_clean_stack_in_HSE06": {"atoms": [{"atom": "Si194", "bonds_angstrom": ["O 1.606", "O 1.610", "O 1.616", "O 1.661"], "bond_angles_degrees": [102.7, 106.4, 108.0, 108.5, 114.5, 115.6], "iao_charge": 1.81}]}, "band_edges_eV": {"HSE06": {"4H-SiC": {"valence": 0.0, "conduction": 3.13}, "amorphous SiO₂": {"valence": -2.57, "conduction": 4.9}}, "HISS": {"4H-SiC": {"valence": 0.0, "conduction": 3.67}, "amorphous SiO₂": {"valence": -2.94, "conduction": 5.6}}, "TASK": {"4H-SiC": {"valence": 0.0, "conduction": 2.96}, "amorphous SiO₂": {"valence": -2.37, "conduction": 6.13}}, "r²SCAN": {"4H-SiC": {"valence": 0.0, "conduction": 2.6}, "amorphous SiO₂": {"valence": -2.13, "conduction": 4.23}}, "G₀W₀ from HSE06, in the bulk crystal, on HSE06's scale, with no like correction to the defect's levels": {"known_error": "G₀W₀'s edges aren't shown to be better than the hybrids'. It has no vertex terms or vibrations, its gap of Si is 1.41 eV, or 26% over the 1.12 measured at room temperature, and a start from r²SCAN made seven crystals' gaps 6 to 15% narrower.", "4H-SiC": {"valence": -0.68, "conduction": 3.01}}}, "lowest held charges as the Fermi level rises through the gap of 4H-SiC": {"HSE06": ["0"], "HISS": ["0"], "TASK": ["0", "−2"], "r²SCAN": ["0"]}, "charge_transition_levels": [{"charges": "0/−1", "eV": {"HSE06": 4.34, "HISS": 4.8, "TASK": 3.53, "r²SCAN": 3.69}, "against 4H-SiC": {"over the conduction edge": ["HSE06", "HISS", "TASK", "r²SCAN"]}, "in_HSE06": {"both_charges_can_be_the_lowest": false, "mass_weighted_distortion_angstrom_root_u": 14.2, "note": "The two charges differ in their bonds, so the distortion and any relaxation energy include that rebonding, which may have a barrier.", "from the edges of 4H-SiC, eV": {"over_valence": 4.34, "under_conduction": -1.21}, "from the edges of amorphous SiO₂, eV": {"over_valence": 6.92, "under_conduction": 0.56}, "at the fixed atoms of charge −1": {"vertical_level_eV": 0.74, "relaxation_energy_eV": 3.6}, "eV in a cell of twice the area": 4.34}}, {"charges": "0/−2", "eV": {"HSE06": 3.33, "HISS": 3.86, "TASK": 2.39, "r²SCAN": 2.73}, "against 4H-SiC": {"over the conduction edge": ["HSE06", "HISS", "r²SCAN"], "in the gap": ["TASK"]}, "in_HSE06": {"both_charges_can_be_the_lowest": true, "mass_weighted_distortion_angstrom_root_u": 16.1, "note": "The two charges differ in their bonds, so the distortion and any relaxation energy include that rebonding, which may have a barrier.", "from the edges of 4H-SiC, eV": {"over_valence": 3.33, "under_conduction": -0.19}, "from the edges of amorphous SiO₂, eV": {"over_valence": 5.9, "under_conduction": 1.57}, "eV in a cell of twice the area": 3.33}}, {"charges": "−1/−2", "eV": {"HSE06": 2.32, "HISS": 2.91, "TASK": 1.24, "r²SCAN": 1.76}, "against 4H-SiC": {"in the gap": ["HSE06", "HISS", "TASK", "r²SCAN"]}, "in_HSE06": {"both_charges_can_be_the_lowest": false, "mass_weighted_distortion_angstrom_root_u": 7.8, "note": "The two charges differ in their bonds, so the distortion and any relaxation energy include that rebonding, which may have a barrier.", "from the edges of 4H-SiC, eV": {"over_valence": 2.32, "under_conduction": 0.82}, "from the edges of amorphous SiO₂, eV": {"over_valence": 4.89, "under_conduction": 2.58}, "at the fixed atoms of charge −2": {"vertical_level_eV": 0.34, "relaxation_energy_eV": 1.97}, "eV in a cell of twice the area": 2.32}}], "U = E(q+1) + E(q−1) − 2E(q), in eV, by q": {"−1": {"HSE06": -2.02, "HISS": -1.89, "TASK": -2.29, "r²SCAN": -1.94}}, "charge_states": [{"charge": "0", "formation_energy_eV": {"HSE06": 6.03, "HISS": 6.39, "r²SCAN": 6.3}, "in_HSE06": {"net_spin_moment_mu_B": 0, "atoms": [{"atom": "C281", "bonds_angstrom": {"O265": 1.361, "O261": 1.37, "O248": 1.374, "O253": 1.46}, "bond_angles_degrees": [105.2, 108.0, 108.5, 111.1, 111.4, 112.2], "iao_charge": 0.79}], "new_bonds_angstrom": {"O248–C281": 1.37, "O253–C281": 1.46, "O261–C281": 1.37, "O265–C281": 1.36}, "largest_move_of_a_host_atom_angstrom": {"within 5 Å": 0.34, "beyond": 0.19}, "included_correction_for_periodic_images_eV": 0.0, "near_atoms_angstrom": {"C281": [0.0, 0.0, 0.0], "O265": [0.65, -0.95, 0.73], "O261": [-0.85, -0.63, -0.88], "O248": [-0.77, 0.69, 0.91], "O253": [0.95, 0.88, -0.68], "Si191": [-1.46, 2.14, 0.67], "Si198": [1.31, -2.34, 0.17], "Si166": [-0.73, -0.8, -2.51], "Si168": [1.36, 1.25, -2.3], "O271": [-1.87, 2.21, -0.88], "O223": [2.46, -1.83, -0.84], "C152": [-0.29, 0.9, -3.1], "O231": [-0.36, 3.18, 1.14], "O233": [0.37, -3.4, -0.67], "Si178": [-1.58, 2.14, -2.5], "C151": [0.62, -2.03, -3.04], "Si167": [2.38, -1.61, -2.45]}}, "change of HSE06's formation energy in a cell of twice the area, eV": -0.01, "higher_forms_without_the_electronic_search": {"HSE06": [{"eV_higher": 0.09, "net_spin_moment_mu_B": 0, "new_bonds_angstrom": {"O248–C281": 1.28, "O261–C281": 1.26, "O265–C281": 1.27}}], "r²SCAN": [{"eV_higher": 0.06, "net_spin_moment_mu_B": 0, "new_bonds_angstrom": {"O248–C281": 1.38, "O253–C281": 1.49, "O261–C281": 1.38, "O265–C281": 1.36}}, {"eV_higher": 0.43, "net_spin_moment_mu_B": 0, "new_bonds_angstrom": {"Si198–O261": 1.69, "O248–C281": 1.35, "O253–C281": 1.35, "O265–C281": 1.19}, "broken_bonds_angstrom": {"Si198–O265": 2.85}}, {"eV_higher": 1.51, "net_spin_moment_mu_B": 0, "new_bonds_angstrom": {"Si195–O248": 1.87, "O253–C281": 1.28, "O261–C281": 1.29, "O265–C281": 1.29}}, {"eV_higher": 1.59, "net_spin_moment_mu_B": 0, "new_bonds_angstrom": {"O253–C281": 1.29, "O261–C281": 1.29, "O265–C281": 1.29}}]}}, {"charge": "−1", "formation_energy_eV": {"HSE06": 10.37, "HISS": 11.19, "r²SCAN": 9.99}, "in_HSE06": {"net_spin_moment_mu_B": 1, "atoms": [{"atom": "C281", "bonds_angstrom": {"O265": 1.348, "O261": 1.353, "O253": 1.386}, "bond_angles_degrees": [109.4, 115.9, 118.5], "iao_charge": 0.51}], "new_bonds_angstrom": {"Si195–O248": 1.83, "O253–C281": 1.39, "O261–C281": 1.35, "O265–C281": 1.35}, "largest_move_of_a_host_atom_angstrom": {"within 5 Å": 1.66, "beyond": 0.67}, "hirshfeld_spins": {"C281": 0.56, "O253": 0.1, "O261": 0.09, "O265": 0.09}, "hyperfine_couplings_MHz": [{"atom": "C281", "isotope": "C-13", "isotropic": 573.7, "principal_values": [502.1, 503.2, 715.8]}, {"atom": "O265", "isotope": "O-17", "isotropic": -101.1, "principal_values": [-122.2, -91.0, -90.0]}, {"atom": "O253", "isotope": "O-17", "isotropic": -74.8, "principal_values": [-101.5, -62.1, -60.8]}, {"atom": "O261", "isotope": "O-17", "isotropic": -76.2, "principal_values": [-97.0, -66.5, -65.0]}], "localised_orbitals": [{"eV": 1.48, "spin": "up", "filling": 1.0, "share_on_the_near_atoms": 0.94, "largest_shares": {"C281": 0.48, "O253": 0.12, "O261": 0.11, "O265": 0.1}}], "included_correction_for_periodic_images_eV": 0.12, "near_atoms_angstrom": {"C281": [0.21, -0.03, -0.12], "O261": [-0.75, -0.62, -0.87], "O265": [0.72, -0.92, 0.75], "O253": [1.13, 0.79, -0.76], "Si198": [1.33, -2.35, 0.17], "O231": [-0.38, 2.41, 1.21], "Si166": [-0.75, -0.83, -2.49], "Si191": [-1.95, 2.01, 0.86], "O271": [-1.96, 2.08, -0.79], "Si168": [1.37, 1.22, -2.37], "O248": [-2.65, 0.69, 1.42], "O223": [2.44, -1.83, -0.88], "C152": [-0.32, 0.87, -3.08], "O233": [0.35, -3.4, -0.65], "Si178": [-1.64, 2.08, -2.4], "C151": [0.59, -2.07, -3.05], "Si167": [2.35, -1.64, -2.49]}}, "change of HSE06's formation energy in a cell of twice the area, eV": -0.01, "higher_forms_without_the_electronic_search": {"r²SCAN": [{"eV_higher": 0.25, "net_spin_moment_mu_B": 1, "new_bonds_angstrom": {"O253–C281": 1.4, "O261–C281": 1.36, "O265–C281": 1.36}}, {"eV_higher": 1.24, "net_spin_moment_mu_B": 1, "new_bonds_angstrom": {"Si195–O248": 1.8, "Si198–C281": 1.88, "O261–C281": 1.39, "O265–C281": 1.19}, "broken_bonds_angstrom": {"Si198–O265": 2.75}}]}}, {"charge": "−2", "formation_energy_eV": {"HSE06": 12.69, "HISS": 14.1, "r²SCAN": 11.75}, "in_HSE06": {"net_spin_moment_mu_B": 0, "atoms": [{"atom": "C281", "bonds_angstrom": {"O265": 1.191, "O261": 1.366, "Si198": 1.878}, "bond_angles_degrees": [114.4, 121.5, 124.1], "iao_charge": 0.27}, {"atom": "Si198", "bonds_angstrom": {"O243": 1.592, "O223": 1.612, "O233": 1.638, "C281": 1.878}, "bond_angles_degrees": [105.1, 106.5, 106.9, 111.2, 112.8, 114.2], "iao_charge": 1.64, "iao_charge_in_the_clean_stack": 1.81}, {"atom": "O265", "bonds_angstrom": {"C281": 1.191}, "iao_charge": -0.4, "iao_charge_in_the_clean_stack": -0.91}], "new_bonds_angstrom": {"Si195–O248": 1.78, "Si198–C281": 1.88, "O261–C281": 1.37, "O265–C281": 1.19}, "broken_bonds_angstrom": {"Si198–O265": 2.73}, "largest_move_of_a_host_atom_angstrom": {"within 5 Å": 1.79, "beyond": 0.63}, "included_correction_for_periodic_images_eV": 0.59, "near_atoms_angstrom": {"C281": [-0.08, -1.13, 0.38], "O261": [-0.83, -0.82, -0.72], "O265": [-0.28, -0.62, 1.44], "O253": [1.46, 1.33, -0.73], "Si166": [-0.71, -0.85, -2.37], "O231": [-0.41, 2.38, 1.2], "Si198": [1.21, -2.46, 0.09], "Si191": [-1.97, 2.01, 0.86], "O271": [-2.01, 2.08, -0.79], "Si168": [1.47, 1.32, -2.28], "O223": [2.35, -1.8, -0.84], "C152": [-0.28, 0.85, -2.99], "O248": [-2.77, 0.75, 1.42], "Si178": [-1.6, 2.06, -2.38], "C151": [0.6, -2.09, -3.02], "O233": [0.42, -3.65, -0.71], "Si167": [2.35, -1.61, -2.46], "O243": [1.93, -2.94, 1.43]}}, "change of HSE06's formation energy in a cell of twice the area, eV": -0.01, "higher_forms_without_the_electronic_search": {"HSE06": [{"eV_higher": 0.13, "net_spin_moment_mu_B": 0, "new_bonds_angstrom": {"Si166–C281": 1.91, "Si195–O248": 1.63, "Si198–O261": 1.65, "O261–C281": 1.33, "O265–C281": 1.2}, "broken_bonds_angstrom": {"Si166–O261": 2.99, "Si195–O249": 3.04, "Si198–O265": 3.69}}], "r²SCAN": [{"eV_higher": 0.08, "net_spin_moment_mu_B": 0, "new_bonds_angstrom": {"Si166–C281": 1.92, "Si195–O248": 1.63, "Si198–O261": 1.66, "O261–C281": 1.34, "O265–C281": 1.21}, "broken_bonds_angstrom": {"Si166–O261": 3.0, "Si195–O249": 3.04, "Si198–O265": 3.7}}, {"eV_higher": 0.32, "net_spin_moment_mu_B": 0, "new_bonds_angstrom": {"Si166–C281": 1.91, "Si195–O248": 1.77, "O261–C281": 1.21, "O265–C281": 1.34}, "broken_bonds_angstrom": {"Si166–O261": 2.53}}, {"eV_higher": 0.8, "net_spin_moment_mu_B": 0, "new_bonds_angstrom": {"Si195–O248": 1.79, "Si198–O261": 1.62, "Si198–C281": 1.84, "O243–C281": 1.37, "O265–C281": 1.2}, "broken_bonds_angstrom": {"Si198–O243": 2.53, "Si198–O265": 2.8}}, {"eV_higher": 0.92, "net_spin_moment_mu_B": 0, "new_bonds_angstrom": {"Si191–C281": 2.23, "Si195–O248": 1.73, "O261–C281": 1.32, "O265–C281": 1.32}}]}}], "to_add_to_HSE06's_formation_energies_eV": {"with C from 4H-SiC that is in equilibrium with the element Si": 0.55, "with Si from amorphous SiO₂ that is in equilibrium with the element O": -8.58}, "charges_tried_and_not_held": {"r²SCAN": {"+4": "a hole lay in the stack's own filled states, wholly or in part", "+3": "a hole lay in the stack's own filled states, wholly or in part", "+2": "a hole lay in the stack's own filled states, wholly or in part", "+1": "a hole lay in the stack's own filled states, wholly or in part", "−3": "an electron lay in the stack's own empty states, wholly or in part", "−4": "an electron lay in the stack's own empty states, wholly or in part"}}, "agreement_of_the_functionals": {"formation_energies_of_one_sign": "3 of 3"}, "run_times": ["r²SCAN relaxation in our DFT code, 30 runs (280 atoms): 40 to 2,124 s each on 16 vCPUs (AMD EPYC, AMD EPYC 9755, Intel Xeon, Intel Xeon 6975P-C).", "search of the defect's forms with the learned potential PET-MAD, 2 runs (280 atoms): 256 to 586 s each on 16 vCPUs (AMD EPYC, Intel Xeon).", "r²SCAN single point with a search for lower states in our DFT code, 4 runs (280 atoms): 90 to 261 s each on 16 vCPUs (AMD EPYC, Intel Xeon).", "r²SCAN rough single points on the proposed forms in our DFT code, 4 runs (280 atoms): 81 to 468 s each on 16 vCPUs (AMD EPYC, Intel Xeon).", "relaxations with a learned potential, and not DFT, 6 runs (280 atoms): 10 to 41 s each on one shared H100.", "HSE06 relaxation in our DFT code, 6 runs (280 atoms): 196 to 1,142 s each on 16 vCPUs (AMD EPYC, Intel Xeon).", "HSE06 single point with a search for lower states in our DFT code (280 atoms): 31 s on one H200.", "HSE06 single point with a search for lower states in our DFT code, 5 runs (280 atoms): 448 to 1,602 s each on 32 vCPUs (AMD EPYC).", "HISS single point with a search for lower states in our DFT code, 3 runs (280 atoms): 1,000 to 1,790 s each on 32 vCPUs (Intel Xeon).", "HISS single point with a search for lower states in our DFT code (280 atoms): 70 s on one H200.", "TASK single point with a search for lower states in our DFT code, 4 runs (280 atoms): 89 to 552 s each on 16 vCPUs (AMD EPYC, Intel Xeon).", "HSE06 relaxation in our DFT code (560 atoms): 70 s on one H200.", "HSE06 relaxation in our DFT code, 3 runs (560 atoms): 36 to 97 s each on one H100."]}